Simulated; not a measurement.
{"formula": "CsLu5Se8", "space_group": "C2/m", "property": "relaxed structure and formation energy", "method": {"name": "r²SCAN+rVV10", "program": "dft"}, "notes": ["A learned potential took the relaxation's first steps, and DFT finished it. No distortion of lower symmetry was looked for, except any that an order of spins or orbitals brings, so the crystal may be unstable against one.", "The hull is built from a list of measured and predicted phases of these elements, in the same method. Most of those were relaxed by a learned potential and then loosely by DFT, which in a few left the potential's cell as it was.", "A label such as Lu1 counts that element's sites, in the structure's order.", "The formation energy is relative to bcc Cs, hcp Lu (ferromagnetic in r²SCAN+rVV10, unlike the real metal; the moments lower that metal by about 25 meV per Lu atom) and trigonal Se.", "Our list of phases has no other structure of this formula, so none was compared.", "The gap in r²SCAN+rVV10 is typically 20 to 30% too narrow, by our tests."], "structure": {"cell": {"a": 20.547, "b": 4.019, "c": 9.859, "beta": 103.79}, "sites": [["Cs", "2a", 0, 0, 0], ["Lu", "2d", 0, 0.5, 0.5], ["Lu", "4i", 0.1564, 0, 0.4615], ["Lu", "4i", 0.2031, 0, 0.8439], ["Se", "4i", 0.0766, 0, 0.6558], ["Se", "4i", 0.2678, 0, 0.3477], ["Se", "4i", 0.3329, 0, 0.0019], ["Se", "4i", 0.4162, 0, 0.6863]], "relaxed_in": "r²SCAN+rVV10", "before_relaxation": {"source": "a guess, made by putting other elements into a known structure and scaling its cell", "space_group": "C2/m", "cell": {"a": 20.899, "b": 4.076, "c": 9.927, "beta": 104.45}, "sites": [["Cs", "2a", 0, 0, 0], ["Lu", "2d", 0, 0.5, 0.5], ["Lu", "4i", 0.1549, 0, 0.4556], ["Lu", "4i", 0.2033, 0, 0.8436], ["Se", "4i", 0.0774, 0, 0.6534], ["Se", "4i", 0.2688, 0, 0.3508], ["Se", "4i", 0.3334, 0, 0.0031], ["Se", "4i", 0.4197, 0, 0.6943]]}}, "values": {"formation_energy_eV_per_atom": -2.076, "energy_above_hull_meV_per_atom": 4, "cohesive_energy_eV_per_atom": 5.31, "band_gap_eV": 1.91, "gap_is_direct": false, "least_direct_gap_eV": 2.09, "density_g_per_cm3": 6.89, "volume_Å3_per_atom": 28.24, "magnetic_order": "none", "dimensions_of_bonding": 3, "is_polar": false, "nearest_neighbours_Å": {"Lu–Se": 2.71, "Cs–Se": 3.75}, "neighbours": {"Cs": "10 Se (4 at 3.75, 4 at 3.98 and 2 at 4.07 Å) and 2 Cs at 4.02 Å", "Lu1 and Lu3": "6 Se at 2.73 to 2.92 Å [LuSe₆ octahedron, angles 83 to 95°]", "Lu2": "6 Se at 2.71 to 2.93 Å [LuSe₆ octahedron, angles 83 to 101°]", "Se1": "4 Lu (2 at 2.78, 1 at 2.80 and 1 at 2.81 Å) and 1 Cs at 4.07 Å", "Se2": "5 Lu (1 at 2.78, 2 at 2.92 and 2 at 2.93 Å)", "Se3 and Se4": "3 Lu at 2.71 to 2.80 Å and 2 Cs at 3.75 to 3.98 Å"}, "shortest_distances_of_other_pairs_Å": {"Lu–Lu": 3.66}, "lowest_mixture_of_other_formulas": [{"formula": "CsLu7Se11", "space_group": "Cmce", "share_of_atoms": 0.679, "formation_energy_eV_per_atom": -2.085, "structure_is_from": "the Materials Project"}, {"formula": "CsLu3Se5", "space_group": "Pnma", "share_of_atoms": 0.321, "formation_energy_eV_per_atom": -2.071, "structure_is_by_analogy": true}], "energy_above_that_mixture_meV_per_atom": 4}, "notes_on_the_results": {"notes": ["Through its 6 Se, Lu1 shares edges with 6 Lu, and corners with 4 Lu (Lu–Se–Lu 133°). Through its 6 Se, Lu2 shares a face with 1 Lu, edges with 6 Lu, and corners with 4 Lu (Lu–Se–Lu 125 to 137°). Through its 6 Se, Lu3 shares a face with 1 Lu, edges with 4 Lu, and corners with 6 Lu (Lu–Se–Lu 125 to 137°). That count leaves out Cs.", "No moments survive from a start with parallel spins.", "The band gap is indirect, from Γ to the zone-boundary point k = (1, 0, 0). The least direct gap lies at a point near k = (0.22, 0, 0.02). Here k is in the reciprocal axes of the conventional cell."], "on_the_method": {"known_error": "On compounds with a large volume per atom in our tests, it missed measured formation enthalpies by 0.06 eV per atom and volumes by 1.7% on average. Its competing phases and elements may have used any of our builds. Put on one zero, their energies agreed within 0.13 meV per atom in nine of ten, but about one magnetic run in fifty ended in another state."}}, "run_times": {"relaxation_and_ground_state": ["The learned potential PET-MAD, first guess at the structure, which DFT may not use (14 atoms): 10 s on 4 vCPUs (AMD EPYC).", "r²SCAN+rVV10 single point (14 atoms, 24 k-points, spin-polarised): 24 s on 4 vCPUs (Intel Xeon).", "r²SCAN+rVV10 single point (14 atoms, 108 k-points): 23 s on 16 vCPUs (Intel Xeon).", "r²SCAN+rVV10 relaxation (14 atoms, 24 k-points, 5 steps): 12 s on 16 vCPUs (Intel Xeon).", "r²SCAN+rVV10 single point with band energies, 2 runs (14 atoms, 24 k-points): 8 s (bands at 21 k-points) and 19 s (bands at 77 k-points) on 16 vCPUs (Intel Xeon).", "r²SCAN+rVV10 single point with band energies (14 atoms, 24 k-points, bands at 10 k-points): 27 s on 4 vCPUs (Intel Xeon).", "Together these used 21 vCPU-minutes."]}}